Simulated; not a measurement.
{"formula": "Dy2O3", "space_group": "Ia-3", "property": "a dopant's or impurity's charge states, levels and formation energy", "of": {"defect": "interstitial Cl"}, "series": ["Guests between the atoms in Dy2O3 (Ia-3)", "Cl between the atoms in different crystals"], "results": {"r²SCAN": {"method": {"name": "r²SCAN supercell at one k-point, searched from several starting structures in PBEsol, with more supplied afterwards, corrected for its size, and set against HSE06's band edges, with the energies of the states that are stable or nearly so from a larger supercell of 160 atoms", "program": "VASP 6.6.1 for the supercells and the alignment of the band edges, and our DFT code for the host's permittivities, gap in HSE06 and competing phases, with our own scripts for the search, the relaxations and the size correction", "known_error": "As it's run here, against 10 measured levels of interstitials (all in Si or Ge), this method was 0.08 eV off on average, or 7% of the gap (18% at worst), where guessing mid-gap is 27% off. Any that it didn't find in the gap (2) count as at its edge. That passed our mark. The tests of the method as it's run here weren't blind: the calculation, and our rules for which values count, were refined after results on those cases had been seen, though nothing was fitted to them. Formation energies were checked only for 8 interstitial 3d metals in Si, and were 0.43 eV (16%) from measured ones on average, and mostly too low.", "formation_energies": "They are VASP's, all lowered by 0.17 eV, which is our DFT code's difference from it on single points at a charge of −1, each with its own elements. That is because VASP's PAW files here are lighter. For these runs in our DFT code, VASP's structures were stretched evenly by 0.67% in length, to its own lattice for this crystal."}, "values": {"host_band_gap_in_HSE06_eV": 5.45, "stable_charges": [1, -1], "further_charges_may_be_stable": true, "transition_levels": [{"charges": "+1/-1", "above_valence_band_eV": 1.45, "below_conduction_band_eV": 4.0}], "formation_energy_with_fermi_level_at_valence_band_top_eV": {"+1": 1.66, "0": 3.21, "-1": 4.56}, "formation_energy_with_fermi_level_in_mid_gap_eV": 1.83, "growth_for_these_energies": {"favours_the_defect": "most", "chemical_potentials_from_elements_at_0_K_eV": {"Cl": -1.25}, "in_equilibrium_with": ["O₂ gas at 1000 K and 1 bar", "solid DyOCl from the Materials Project"]}, "capture_of_a_carrier": {"charge_before": 0, "captures": "electron", "zero_phonon_line_eV": 4.1, "relaxation_energy_eV": 0.93, "mean_phonon_energy_meV": 49, "huang_rhys_factor": 18.9, "classical_barrier_to_nonradiative_capture_eV": 2.71, "emission_peak_if_radiative_eV": 3.17, "emission_width_at_300_K_eV": 0.58}}, "bader_charges": {"method": "Bader's partition of r²SCAN's density in our DFT code, on VASP's structures and spins, in units of e. They are usually much smaller than formal charges. For these runs in our DFT code, VASP's structures were stretched evenly by 0.67% in length, to its own lattice for this crystal.", "by_the_cell's_charge": {"+2": {"guest": -0.75, "nearest_neighbours": [{"element": "Dy", "count": 4, "mean_charge": 2.14, "in_the_perfect_crystal": 2.16}, {"element": "O", "count": 3, "mean_charge": -1.42, "in_the_perfect_crystal": -1.44}]}, "+1": {"guest": -0.75, "nearest_neighbours": [{"element": "Dy", "count": 4, "mean_charge": 2.14, "in_the_perfect_crystal": 2.16}, {"element": "O", "count": 5, "mean_charge": -1.17, "in_the_perfect_crystal": -1.44}]}, "−1": {"guest": -0.77, "nearest_neighbours": [{"element": "Dy", "count": 4, "mean_charge": 2.12, "in_the_perfect_crystal": 2.16}, {"element": "O", "count": 3, "mean_charge": -1.44, "in_the_perfect_crystal": -1.44}]}}}, "second_code": {"method": "Our DFT code repeated the stable states in r²SCAN as single points on VASP's structures and spins, with its own PAW files and its own energies of the elements. It then searched each for a lower electronic state, with the spin free and the atoms held. The structures, the band edges, any change in a larger supercell and any hydrogen-like estimate are taken from the first calculation, so those aren't checked. For these runs in our DFT code, VASP's structures were stretched evenly by 0.67% in length, to its own lattice for this crystal.", "levels_above_valence_band": {"(+1/−1)": {"VASP_eV": 1.45, "dft_eV": 1.47, "difference_as_percent_of_the_gap": 0.4}}, "formation_energy_from_the_elements_in_mid_gap": {"dft_eV": 0.59, "difference_as_percent": -22.0}, "search_by_charge": {"+2": "It found no state more than 0.05 eV lower.", "+1": "It found no state more than 0.05 eV lower.", "−1": "It found no state more than 0.05 eV lower."}}}, "HSE06": {"method": {"name": "HSE06 supercell at one k-point, with the atoms relaxed from where r²SCAN left them after a search in PBEsol, and from the structures that were supplied afterwards, and corrected for its size, with r²SCAN's changes of energy in a larger supercell of 160 atoms", "program": "Our DFT code, after the semilocal runs in VASP 6.6.1, with our own scripts for the search, the relaxations and the size correction", "known_error": "As it's run here, against 9 measured levels of interstitials (all in Si or Ge), this method was 0.13 eV off on average, or 12% of the gap (28% at worst), where guessing mid-gap is 26% off. Any that it didn't find in the gap (2) count as at its edge. That missed our pass mark, since it lacked over a fifth of the levels. It gave no value for 1 more. The tests of the method as it's run here weren't blind: the calculation, and our rules for which values count, were refined after results on those cases had been seen, though nothing was fitted to them."}, "values": {"host_band_gap_eV": 5.46, "stable_charges": [1, -1], "further_charges_may_be_stable": true, "transition_levels": [{"charges": "+1/-1", "above_valence_band_eV": 1.57, "below_conduction_band_eV": 3.89}]}}, "DD-RSH-CAM": {"method": {"name": "DD-RSH-CAM supercell at one k-point, with the atoms relaxed from where r²SCAN left them after a search in PBEsol, and from the structures that were supplied afterwards, and corrected for its size, with r²SCAN's changes of energy in a larger supercell of 160 atoms", "program": "Our DFT code, after the semilocal runs in VASP 6.6.1, with our own scripts for the search, the relaxations and the size correction", "known_error": "As it's run here, against 9 measured levels of interstitials (all in Si or Ge), this method was 0.23 eV off on average, or 20% of the gap (54% at worst), and mostly too high, where guessing mid-gap is 26% off. Any that it didn't find in the gap (2) count as at its edge. That missed our pass mark, since it lacked over a fifth of the levels. It gave no value for 1 more. The tests of the method as it's run here weren't blind: the calculation, and our rules for which values count, were refined after results on those cases had been seen, though nothing was fitted to them."}, "values": {"host_band_gap_eV": 6.73, "stable_charges": [1, -1], "further_charges_may_be_stable": true, "transition_levels": [{"charges": "+1/-1", "above_valence_band_eV": 2.57, "below_conduction_band_eV": 4.16}]}}}, "formation_energy_from_the_elements_in_mid_gap": {"about": "The guest comes from its element at 0 K, and any atom that it replaces returns to its own, so no compound limits their chemical potentials. The Fermi level is in the middle of HSE06's gap, and each method has its own lowest charge there. The elements have r²SCAN's structures and magnetic orders in each method, but for weak moments and moves worth under 0.05 eV, and any change that r²SCAN found in a larger supercell is added in each. Unless it's noted otherwise, the r²SCAN and rev-vdW-DF2 values are VASP's, shifted by our DFT code's difference from it on single points in r²SCAN. The HSE06 value comes from the same code and supercells as its levels, with no dispersion forces. The rev-vdW-DF2 value comes from single points in VASP on r²SCAN's structures and spins, at each charge within 0.5 eV of the lowest in r²SCAN. HSE06's and rev-vdW-DF2's formation energies haven't been checked against measurements.", "r²SCAN": {"program": "VASP, shifted towards our DFT code", "charge": -1, "energy_eV": 0.59}, "HSE06": {"no_value": "It isn't settled in this method."}, "rev-vdW-DF2": {"program": "VASP, shifted towards our DFT code", "charge": -1, "energy_eV": 0.5}, "agreement": {"on_the_sign": "they agree", "spread_eV": 0.09, "spread_as_percent_of_the_mean_size": 17}}, "explaining_quantities": {"about": "These are for the first supercell, and the charges that came out stable, except those whose energy is only an estimate. Each functional relaxes from the last one's structure, and stops once it's predicted to gain under 8 meV more (16 in r²SCAN, after its first step), so distances may be a few hundredths of an Å off its own minimum, or still the last one's. One k-point can split bonds that should be equal, by as much as 6% for a soft centre in a narrow gap, and so a splitting of that size doesn't show a real distortion. A guest's move off its site may be false too. Orbitals are Kohn–Sham ones at the supercell's one k-point, which misses the band edges, and count from that functional's own valence-band top with no correction for the cell's charge, so they aren't transition levels. The nearest atoms needn't all be bonded.", "host_band_edges_on_r²SCAN's_structure_with_the_mean_potentials_aligned": {"r²SCAN": {"valence_band_top_eV": 0.0, "conduction_band_bottom_eV": 4.52}, "HSE06": {"valence_band_top_eV": -0.75, "conduction_band_bottom_eV": 4.7}}, "host_static_permittivity_in_r²SCAN_principal_values": [12.7, 12.7, 12.7], "r²SCAN": {"moments_and_shares": "within VASP's atomic spheres", "by_charge": {"+2": {"is_settled": false, "nearest_atoms_Å": {"Dy": [2.52, 2.61, 2.63, 2.72], "O": [2.99, 3.0, 3.03, 3.09, 3.13]}, "largest_move_of_a_host_atom_Å": 3.11, "the_cell's_moment_μB": 1, "moment_on_the_guest_μB": 0.0, "highest_filled_orbital": {"eV": -0.07, "percent_on_the_guest": 0}, "lowest_empty_orbital": {"eV": 0.4, "percent_on_the_guest": 0}}, "+1": {"no_atom_moved_in_this_functional": true, "nearest_atoms_Å": {"Dy": [2.55, 2.6, 2.6, 2.77], "O": [2.82, 2.87, 2.94, 3.1, 3.1, 3.15]}, "largest_move_of_a_host_atom_Å": 3.17, "the_cell's_moment_μB": 0, "highest_filled_orbital": {"eV": 0.04, "percent_on_the_guest": 0}, "lowest_empty_orbital": {"eV": 4.57, "percent_on_the_guest": 0}}, "-1": {"nearest_atoms_Å": {"Dy": [2.52, 2.6, 2.66, 2.75], "O": [2.88, 2.92, 3.05, 3.11, 3.11]}, "largest_move_of_a_host_atom_Å": 3.38, "the_cell's_moment_μB": 0, "highest_filled_orbital": {"eV": 0.25, "percent_on_the_guest": 0}, "lowest_empty_orbital": {"eV": 4.85, "percent_on_the_guest": 1}}}}, "HSE06": {"moments_and_shares": "Hirshfeld's and Voronoi's, in our DFT code", "by_charge": {"+3": {"is_settled": false, "nearest_atoms_Å": {"Dy": [2.52, 2.6, 2.65, 2.69], "O": [2.97, 2.97, 2.99, 3.12]}, "largest_move_of_a_host_atom_Å": 4.02, "the_cell's_moment_μB": 0, "highest_filled_orbital": {"eV": 0.01, "percent_on_the_guest": 0}, "lowest_empty_orbital": {"eV": 4.88, "percent_on_the_guest": 1}}, "+1": {"nearest_atoms_Å": {"Dy": [2.54, 2.59, 2.6, 2.77], "O": [2.78, 2.84, 2.92, 3.11, 3.11, 3.15]}, "largest_move_of_a_host_atom_Å": 3.14, "the_cell's_moment_μB": 0, "highest_filled_orbital": {"eV": 0.04, "percent_on_the_guest": 1}, "lowest_empty_orbital": {"eV": 5.79, "percent_on_the_guest": 1}}, "-1": {"nearest_atoms_Å": {"Dy": [2.53, 2.61, 2.66, 2.76], "O": [2.86, 2.91, 3.05, 3.09, 3.1, 3.16]}, "largest_move_of_a_host_atom_Å": 3.37, "the_cell's_moment_μB": 0, "highest_filled_orbital": {"eV": 0.31, "percent_on_the_guest": 0}, "lowest_empty_orbital": {"eV": 5.81, "percent_on_the_guest": 1}}}}, "DD-RSH-CAM": {"moments_and_shares": "Hirshfeld's and Voronoi's, in our DFT code", "by_charge": {"+3": {"is_settled": false, "nearest_atoms_Å": {"Dy": [2.52, 2.6, 2.65, 2.7], "O": [2.97, 2.98, 2.99, 3.12]}, "largest_move_of_a_host_atom_Å": 3.9, "the_cell's_moment_μB": 0, "highest_filled_orbital": {"eV": -0.08, "percent_on_the_guest": 0}, "lowest_empty_orbital": {"eV": 6.75, "percent_on_the_guest": 1}}, "+2": {"is_settled": false, "nearest_atoms_Å": {"Dy": [2.53, 2.62, 2.63, 2.72], "O": [2.98, 3.0, 3.01, 3.03, 3.06, 3.12]}, "largest_move_of_a_host_atom_Å": 2.99, "the_cell's_moment_μB": 1, "moment_on_the_guest_μB": 0.0, "highest_filled_orbital": {"eV": -0.09, "percent_on_the_guest": 0}, "lowest_empty_orbital": {"eV": 3.91, "percent_on_the_guest": 1}}, "+1": {"nearest_atoms_Å": {"Dy": [2.54, 2.6, 2.61, 2.79], "O": [2.78, 2.84, 2.92, 3.11, 3.11, 3.16]}, "largest_move_of_a_host_atom_Å": 3.16, "the_cell's_moment_μB": 0, "highest_filled_orbital": {"eV": 0.05, "percent_on_the_guest": 1}, "lowest_empty_orbital": {"eV": 7.11, "percent_on_the_guest": 1}}, "-1": {"nearest_atoms_Å": {"Dy": [2.52, 2.6, 2.65, 2.75], "O": [2.86, 2.91, 3.06, 3.09, 3.11]}, "largest_move_of_a_host_atom_Å": 3.38, "the_cell's_moment_μB": 0, "highest_filled_orbital": {"eV": 0.3, "percent_on_the_guest": 0}, "lowest_empty_orbital": {"eV": 7.12, "percent_on_the_guest": 1}}}}}, "structure": {"host": {"relaxed_in": "r²SCAN", "relaxed_by": "VASP 6.6.1", "cell": {"a": 10.599}, "sites": [["Dy", "8a", 0, 0, 0], ["Dy", "24d", 0.2823, 0, 0.25], ["O", "48e", 0.0986, 0.1412, 0.6295]], "starting_structure": "a calculated one from the Materials Project"}, "defect_in_r²SCAN": {"supercell_vectors_Å": [[0.0, 0.0, -10.599], [0.0, 10.599, 0.0], [10.599, 0.0, 0.0]], "the_16_nearest_atoms_from_the_guest_by_charge_Å": {"+2, not settled": [["Dy", 1.83, 1.16, 1.28], ["Dy", -1.6, -1.91, 0.76], ["Dy", -1.61, 1.0, -1.82], ["Dy", 1.08, -1.58, -1.93], ["O", -2.9, -0.46, -0.58], ["O", 0.07, 2.02, 2.22], ["O", -0.02, -2.97, -0.59], ["O", 3.05, -0.44, -0.16], ["O", -0.47, -0.53, -3.05], ["O", 2.61, -1.75, -0.23], ["O", -2.45, -0.57, 2.3], ["O", 2.44, 2.32, -0.52], ["O", -2.46, 2.45, -0.3], ["O", 0.04, 2.3, -2.66], ["O", 2.48, -0.42, 2.68], ["O", -0.36, -2.88, 2.3]], "+1": [["Dy", -0.89, 1.02, 2.16], ["Dy", 2.03, 0.67, -1.47], ["Dy", -0.85, -1.96, -1.48], ["Dy", 1.54, -1.8, 1.43], ["O", -2.26, 1.63, 0.4], ["O", -1.12, 2.58, 0.58], ["O", 0.59, -0.7, -2.79], ["O", 0.69, -0.38, 3.0], ["O", 3.03, -0.66, 0.16], ["O", 0.69, -3.07, -0.23], ["O", 0.69, 2.23, -2.35], ["O", -2.34, -0.46, -2.35], ["O", -2.23, -0.73, 2.63], ["O", -2.18, -2.79, 0.16], ["O", 2.99, 2.21, -0.24], ["Dy", -0.82, 0.89, -3.56]], "-1": [["Dy", 2.04, -1.05, -1.04], ["Dy", -1.43, -0.9, 1.97], ["Dy", -1.53, 2.06, -0.72], ["Dy", 1.46, 1.48, 1.8], ["O", 0.27, -1.97, -2.08], ["O", -2.77, 0.53, 0.75], ["O", 2.97, 0.56, 0.38], ["O", -2.21, 0.45, -2.13], ["O", 0.21, 3.02, 0.72], ["O", -0.17, 0.62, 3.09], ["O", -2.28, -2.36, 0.47], ["O", 2.64, -2.31, 0.71], ["O", 0.21, -2.24, 2.8], ["O", -0.05, 2.9, -2.14], ["O", 2.64, 0.45, -2.55], ["Dy", -3.51, -0.89, -0.87]]}}}, "notes": {"on all the methods": ["Charges from +3 to −1 were calculated, in a supercell of 80 atoms whose images lie 10.6 Å apart. There, at one mean-value k-point, away from Γ, VASP relaxed 151 defect structures with PBEsol, and then, with r²SCAN, the best at each charge that the defect held. A relaxation stops, often at its first step in the second functional, once it is predicted to gain under 4 meV more in the first or 8 meV in the second (16 after its first step), and that gain is counted. One that runs out of steps may have up to 50 meV left. The size correction (after Kumagai and Oba) uses a static permittivity of 12.7. Of the structures in PBEsol, 108 began from random places, at charges of +3, +2, +1, 0 and −1, and eleven of these came to no usable end. An earlier best structure at each such charge was also relaxed further in PBEsol, towards a tolerance of 0.2 meV. Where PBEsol left other forms near the best there, the lowest few were relaxed in r²SCAN too. Last, seven in PBEsol began from the best structure of a nearby charge. That stage, with its finds carried to nearby charges, lowered the first supercell's own state by 0.42 eV at 0 and 0.66 eV at −1. Since the first supercell's size can decide between close structures, one more of them, at a charge of +1, was relaxed in r²SCAN in a larger one too. No clearly lower state came of that. After all that, six more structures were supplied, since other runs of ours suggested a lower state or a further stable charge. At +1, 0 and −1 there were three that we had relaxed from the same defect's structure in a like crystal. At +3, +2 and +1 there were three that we had reached by relaxations, at this charge or others, from a starting structure with the guest in a host atom's place and that atom beside it. Each was relaxed in r²SCAN in the first supercell and, if it was sound there, in the larger one, which decides. That lowered r²SCAN's own state by 1.49 eV at +2, 0.74 eV at +1, 0.58 eV at 0 and 0.55 eV at −1. At +3 it came to no usable end in r²SCAN. Each form that we had reached so was also tried in PBEsol at any nearby charge where it seemed promising, and only the best were supplied.", "But for what was supplied, only its likeliest places and some random ones were calculated, so a lower one may have been missed.", "A guest that takes a host atom's site, and leaves that atom between the others, can count as this defect too, but the search often misses such forms. The values aren't compared with those of the two as separate defects, which may cost less.", "Only the nearest neighbours are listed, so longer bonds may be left out.", "Every value leaves out spin–orbit coupling, which in r²SCAN narrows the host's gap by 0.02 eV (0%).", "The host was relaxed with its symmetry kept. On a coarser k-mesh that both codes took, VASP's gap with the supercell's PAW files differs from our DFT code's in HSE06 by +0.041 eV (+0.7%), and in DD-RSH-CAM by +0.044 eV (+0.7%). The conduction-band bottom is set by our DFT code's gap, so depths below it from VASP's cells would change by as much against VASP's own.", "DD-RSH-CAM's share of exact exchange comes from the electronic permittivity in r²SCAN, and wasn't made self-consistent. Fitted to the screening in the random-phase approximation on r²SCAN's bands, its inverse range is 1.41 Å⁻¹.", "The search can still miss a lower structure. In 91 settled defects of a random sample, twelve further random starting structures at each charge that they held lowered the least energy at some Fermi level by over 0.1 eV in 11, in r²SCAN's first supercell. The median of those falls was 0.4 eV (17% of the gap), and the largest 1.9 eV. Counting unstable charges too, 27 of 424 states fell by over 0.1 eV. This record's search had one more round than was tested there, and how often that still misses a structure wasn't measured.", "Our DFT code ran the hybrids, and any G₀W₀, on VASP's lattice, where its own r²SCAN has this crystal under a pressure of 3.3 GPa. ", "At a charge of 0, the search's last stage replaced its earlier state, for a gain of under 0.5 eV. That earlier state could still be the lower in a larger supercell or a hybrid.", "To scale any error here, 0.1 eV is 1.8% of this crystal's gap in HSE06. The tests and other runs of ours that the methods' notes cite mostly used earlier builds of the programs."], "on r²SCAN": ["Aligned by the mean electrostatic potential, HSE06's valence-band top lies 0.75 eV below r²SCAN's, and its conduction-band bottom 0.18 eV above r²SCAN's, whose gap is 4.52 eV with the supercell's settings. The 4f electrons of Dy are held in the core, so any band edge, level or trapping that they would bring is left out. Unless it is said below, a deep level stays put while those edges move, so its depth changes by that edge's shift.", "With r²SCAN, VASP also relaxed the states that are stable or nearly so in a larger supercell, of 160 atoms whose images lie 15.0 Å apart, and corrected them likewise. That changed their energies by +0.07 eV at +3, +0.01 eV at +2, +0.01 eV at +1, −0.05 eV at 0 and +0.01 eV at −1. The results include those changes, while the structures and the relaxation that follows a capture are the first cell's. Any other charge takes the change of the nearest one that was repeated. Counting from the valence-band top, the first cell alone gave (+2/+1) at 0.52 eV; (+1/−1) at 1.45 eV. Not all of that is settled.", "The level (+1/−1) takes more than one electron at once (negative U), and there the charge 0 lies 0.10 eV higher. It isn't clear whether one of its orbitals shifts with a band edge from r²SCAN to HSE06, which leaves its level (+2/+1) unsettled.", "At a charge of −1, it has 4 Dy at 2.52 to 2.75 Å and 3 O at 2.88 to 3.05 Å, and one O atom has moved 3.4 Å away from it. At a charge of +1, it has 4 Dy at 2.55 to 2.77 Å and 5 O at 2.82 to 3.10 Å, and one O atom has moved 3.2 Å away from it, and two O have formed a bond of 1.50 Å. At a charge of +2, with one unpaired electron and 61% of the atoms' spin on two O, it has 4 Dy at 2.52 to 2.72 Å and 3 O at 2.99 to 3.03 Å, and one O atom has moved 3.1 Å away from it, and two O have formed a bond of 1.39 Å.", "At a charge of +3 it or the atoms near it can rearrange, but the best such structure that was found misses being stable by 0.62 eV where it comes nearest: it has 2 O at 1.68 Å, and 2 O atoms have moved 0.6 to 0.7 Å off their sites.", "The competing phases have Dy only as trivalent, so a real phase with another valence could raise the defect's least cost. From its element at 0 K, whatever else that would form, it costs 1.25 eV less.", "At a charge of 0 the defect can capture an electron from the conduction-band bottom, which frees 4.10 eV. The atoms then move, by 2.9 amu^½ Å in mass-weighted distance, and give 0.93 eV to phonons, so the emission peaks at 3.17 eV. Of that relaxation, 0.23 eV is the correction for the cell's size, mostly for the ions' polarisation beyond it. The motion and its forces are only those within the cell. By the forces that set off that motion, the phonons' mean energy is 49 meV, and so the Huang–Rhys factor is 19. That makes the band 0.50 eV wide at half its height in the cold, and 0.58 eV at 300 K. The two states' parabolas cross 2.7 eV up, which is the classical barrier to capture without light. Any error in HSE06's gap passes into these energies. This capture is at the level (0/−1), 1.35 eV above the valence-band top and 4.10 eV below the conduction-band bottom. That isn't among the levels above, since the state at a charge of 0 misses being stable by 0.10 eV where it comes nearest. In that state, with one unpaired electron and 68% of the atoms' spin on two O, it has 4 Dy at 2.53 to 2.77 Å and 3 O at 2.86 to 3.05 Å, and one O atom has moved 3.4 Å away from it. Stiff modes rule the phonons' mean energy, so the Huang–Rhys factor is a lower bound. In our tests of an earlier version of this method in GaN, emission peaks were 0.15 to 0.9 eV too low, or 4 to 26% of its gap.", "At a charge of +2 the last hole lies on the host, is repelled by the defect, and is bound by less than the valence-band top moves from r²SCAN to HSE06, so that charge isn't counted. Whether a charge more positive than +1 is stable isn't known, since that turns on an energy that this method can't give.", "These numbers aren't settled, and are only for information. With the Fermi level at the valence-band top, the formation energy came out at 1.77 eV at a charge of +3 and 1.15 eV at +2. Counted from the valence-band top, the runs put the level (+2/+1) at 0.51 eV.", "Cl₂ and O₂ are taken as no richer than at 1000 K and 1 bar, and all else is at 0 K. With the Fermi level less than 0.89 eV below the conduction-band bottom its energy is below zero, so it would form until it had pushed the Fermi level back.", "HSE06 often makes so wide a gap too narrow, by a few tenths of an eV or, in the widest, by over 2 eV, so levels may lie further from one edge or both than is given, and one just inside the true gap may be missed. The edges' error also passes into the formation energies of charged states, and of those with a shallow or localised carrier.", "The chemical potentials rest on energies at 0 K in r²SCAN, by our DFT code, of the elements, the host and any competing phases, each relaxed within its symmetry and searched for lower magnetic states in small cells. Those phases were picked from lists of known and predicted crystals by earlier calculations and learned potentials' estimates, so one may have been missed. Unmeasured cells that seem to be only the host with a little of the guest weren't counted.", "The potentials depend on a compound of which our lists have no measured structure. If it isn't really so stable, the defect would usually cost less.", "In our DFT code's runs too the 4f electrons of Dy were held in the core, which can put a potential that is counted from the metal some tenths of an eV off.", "Between the charges +2 and +1 this Cl's Bader charge changes by only 0.01 e, so the carriers that make that difference probably lie mostly on the host's atoms.", "Between the charges +1 and −1 this Cl's Bader charge changes by only 0.02 e, so the carriers that make that difference probably lie mostly on the host's atoms.", "At a charge of +2, +1 and −1 it has in effect taken one O's site in the first supercell, so the atom without a site is the host's."], "on HSE06": ["Our DFT code then relaxed the perfect cell and eleven of the defect's structures in HSE06, on the same lattice. The perfect cell's atoms hardly moved. The valence-band top and the gap of 5.46 eV are HSE06's by our DFT code for the crystal's own cell, whose atoms were relaxed likewise, but on a k-mesh and with its symmetry kept. That widened the gap by 0.01 eV. The 4f electrons of Dy are held in the core, so any band edge, level or trapping that they would bring is left out.", "A charge of +3 isn't counted, since in r²SCAN the last carrier at +2 lies on the host, and is repelled by the defect.", "At each structure's end our DFT code searched for a lower electronic state, with the net spin free. The atoms were held in that search, so it can miss a state that is lower only once they have moved. For the states that count it found none more than 0.03 eV lower.", "Last, this hybrid relaxed the defect straight from each supplied structure. At +3, +2, +1, 0 and −1 that gave the state that counts, whose gain on relaxing is from there.", "With r²SCAN, VASP also relaxed the states that are stable or nearly so in a larger supercell, of 160 atoms whose images lie 15.0 Å apart, and corrected them likewise. That changed their energies by +0.07 eV at +3, +0.01 eV at +2, +0.01 eV at +1, −0.05 eV at 0 and +0.01 eV at −1. HSE06 wasn't run in that cell, and its energies at those charges are given the same changes. Any other charge takes the change of the nearest one that was repeated.", "As the Fermi level rises through the gap, the defect's charge seems to go from +3 to +1, then −1. (+3/+1) isn't settled, and came out 0.47 eV above the valence-band top and 4.99 eV below the conduction-band bottom. It takes more than one electron at once, but there the charge +2 lies 0.03 eV higher, so near that a negative U isn't shown. (+1/−1) lies 1.57 eV above the valence-band top and 3.89 eV below the conduction-band bottom. It takes more than one electron at once (negative U), and there the charge 0 lies 0.30 eV higher.", "Counting from the valence-band top, the study from r²SCAN's energies, in HSE06's gap of 5.45 eV on r²SCAN's structure, has (+2/+1) at 0.51 eV; (+1/−1) at 1.45 eV. Not all of that study's levels are settled.", "At a charge of −1, it has 4 Dy at 2.53 to 2.76 Å and 4 O at 2.86 to 3.09 Å, and one O atom has moved 3.4 Å away from it. At a charge of +1, it has 4 Dy at 2.54 to 2.77 Å and 3 O at 2.78 to 2.92 Å, and one O atom has moved 3.1 Å away from it, and two O have formed a bond of 1.46 Å. At a charge of +3, it has 4 Dy at 2.52 to 2.69 Å and 3 O at 2.98 Å, and one O atom has moved 4.0 Å away from it, and two O have formed a bond of 1.42 Å.", "The defect's own relaxation in HSE06 gained 1.65 eV at +3, 0.16 eV at +2, 0.05 eV at +1, 0.75 eV at 0 and 0.01 eV at −1.", "The following capture's numbers are only for information, and aren't settled, since one of its two states isn't counted as stable. At a charge of 0 the defect can capture an electron from the conduction-band bottom, which frees 4.19 eV. The atoms then move, by 3.7 amu^½ Å in mass-weighted distance, and give 1.41 eV to phonons, so the emission peaks at 2.79 eV. Of that relaxation, 0.20 eV is the correction for the cell's size, mostly for the ions' polarisation beyond it. The motion and its forces are only those within the cell. By the forces that set off that motion, the phonons' mean energy is 55 meV, and so the Huang–Rhys factor is 25. That makes the band 0.66 eV wide at half its height in the cold, and 0.74 eV at 300 K. The two states' parabolas cross 1.4 eV up, which is the classical barrier to capture without light. Any error in HSE06's gap passes into these energies. This capture is at the level (0/−1), 1.27 eV above the valence-band top and 4.19 eV below the conduction-band bottom. That isn't among the levels above, since the state at a charge of 0 misses being stable by 0.30 eV where it comes nearest. In that state, with one unpaired electron and 87% of the atoms' spin on two O, it has 4 Dy at 2.53 to 2.77 Å and 4 O at 2.85 to 3.08 Å, and 2 O atoms have moved 2.7 to 3.5 Å off their sites.", "The study stops at a charge of +3, though the defect may have more electrons to lose. So a level may be missing where the Fermi level is low.", "HSE06 often makes so wide a gap too narrow, by a few tenths of an eV or, in the widest, by over 2 eV, so levels may lie further from one edge or both than is given, and one just inside the true gap may be missed.", "At a charge of +3, +1 and −1 it has in effect taken one O's site in the first supercell, so the atom without a site is the host's."], "on DD-RSH-CAM": ["Our DFT code then relaxed the perfect cell and eleven of the defect's structures in DD-RSH-CAM, on the same lattice. The perfect cell's atoms hardly moved. The valence-band top and the gap of 6.73 eV are DD-RSH-CAM's by our DFT code for the crystal's own cell, whose atoms were relaxed likewise, but on a k-mesh and with its symmetry kept. That narrowed the gap by 0.01 eV. The 4f electrons of Dy are held in the core, so any band edge, level or trapping that they would bring is left out. DD-RSH-CAM's share of exact exchange falls from 100% at short range to 25% at long range, which is the inverse of the crystal's electronic permittivity, and is half way between at 0.3 Å.", "A charge of +3 or +2 isn't counted, since in r²SCAN the last carrier at +2 lies on the host, and is repelled by the defect.", "At each structure's end our DFT code searched for a lower electronic state, with the net spin free. The atoms were held in that search, so it can miss a state that is lower only once they have moved. For the states that count it found none more than 0.03 eV lower.", "Last, this hybrid relaxed the defect straight from each supplied structure. At +3, +2, +1, 0 and −1 that gave the state that counts, whose gain on relaxing is from there.", "With r²SCAN, VASP also relaxed the states that are stable or nearly so in a larger supercell, of 160 atoms whose images lie 15.0 Å apart, and corrected them likewise. That changed their energies by +0.07 eV at +3, +0.01 eV at +2, +0.01 eV at +1, −0.05 eV at 0 and +0.01 eV at −1. DD-RSH-CAM wasn't run in that cell, and its energies at those charges are given the same changes. Any other charge takes the change of the nearest one that was repeated.", "As the Fermi level rises through the gap, the defect's charge seems to go from +3 to +2, then +1, then −1. (+3/+2) isn't settled, and came out 1.12 eV above the valence-band top and 5.60 eV below the conduction-band bottom. (+2/+1) isn't settled, and came out 1.45 eV above the valence-band top and 5.27 eV below the conduction-band bottom. (+1/−1) lies 2.57 eV above the valence-band top and 4.16 eV below the conduction-band bottom. It takes more than one electron at once (negative U), and there the charge 0 lies 0.27 eV higher.", "Counting from the valence-band top, the study from r²SCAN's energies, in HSE06's gap of 5.5 eV, has (+2/+1) at 0.51 eV; (+1/−1) at 1.45 eV. That puts (+2/+1) 4.94 eV and (+1/−1) 4.00 eV below HSE06's conduction-band bottom. Not all of that study's levels are settled.", "At a charge of −1, it has 4 Dy at 2.52 to 2.75 Å and 3 O at 2.86 to 3.06 Å, and one O atom has moved 3.4 Å away from it. At a charge of +1, it has 4 Dy at 2.54 to 2.79 Å and 3 O at 2.78 to 2.92 Å, and one O atom has moved 3.2 Å away from it, and two O have formed a bond of 1.42 Å. At a charge of +2, with one unpaired electron and 92% of the atoms' spin on two O, it has 4 Dy at 2.53 to 2.72 Å and 5 O at 2.98 to 3.06 Å, and one O atom has moved 3.0 Å away from it, and two O have formed a bond of 1.29 Å. At a charge of +3, it has 4 Dy at 2.52 to 2.70 Å and 3 O at 2.98 Å, and one O atom has moved 3.9 Å away from it, and two O have formed a bond of 1.40 Å.", "The defect's own relaxation in DD-RSH-CAM gained 2.89 eV at +3, 0.33 eV at +2, 0.08 eV at +1, 1.04 eV at 0 and 0.01 eV at −1.", "The following capture's numbers are only for information, and aren't settled, since one of its two states isn't counted as stable. At a charge of 0 the defect can capture an electron from the conduction-band bottom, which frees 4.43 eV. The atoms then move, by 3.6 amu^½ Å in mass-weighted distance, and give 1.38 eV to phonons, so the emission peaks at 3.05 eV. Of that relaxation, 0.22 eV is the correction for the cell's size, mostly for the ions' polarisation beyond it. The motion and its forces are only those within the cell. By the forces that set off that motion, the phonons' mean energy is 50 meV, and so the Huang–Rhys factor is 27. That makes the band 0.62 eV wide at half its height in the cold, and 0.71 eV at 300 K. The two states' parabolas cross 1.7 eV up, which is the classical barrier to capture without light. Any error in DD-RSH-CAM's gap passes into these energies. This capture is at the level (0/−1), 2.30 eV above the valence-band top and 4.43 eV below the conduction-band bottom. That isn't among the levels above, since the state at a charge of 0 misses being stable by 0.27 eV where it comes nearest. In that state, with one unpaired electron and 73% of the atoms' spin on one O, it has 4 Dy at 2.52 to 2.78 Å and 3 O at 2.84 to 3.05 Å, and one O atom has moved 3.5 Å away from it.", "The study stops at a charge of +3, though the defect may have more electrons to lose. So a level may be missing where the Fermi level is low.", "In our tests on oxides of Zn, Cd or main-group metals, DD-RSH-CAM's gap was usually wider than the measured one, in nine of them by 0.7 eV on average. So this gap may be too wide, and levels may lie nearer one edge or both than is given.", "The search can miss holes that are trapped on separate anions, and the hybrid was given a further start for them only where its notes say so, on one choice of atoms. So a state with several holes may lie lower than any here, by some tenths of an eV or more, which would move or add levels on the valence band's side.", "At a charge of +3, +2, +1 and −1 it has in effect taken one O's site in the first supercell, so the atom without a site is the host's."]}, "run_times": ["HSE06 single point, with a search for lower states, in our DFT code, 2 runs (80 to 81 atoms): 390 to 393 s each on 8 vCPUs (AMD EPYC, Intel Xeon).", "HSE06 relaxation, with a search for lower states, in our DFT code, 9 runs (80 to 81 atoms): 262 to 2,743 s each on 8 vCPUs (AMD EPYC, Intel Xeon).", "HSE06 band edges of the host in our DFT code (40 atoms): 62 s on 16 vCPUs (AMD EPYC).", "HSE06 relaxation of the host's own cell in our DFT code (40 atoms): 125 s on 8 vCPUs (AMD EPYC).", "HSE06 band edges of the host in our DFT code (40 atoms): 200 s on 8 vCPUs (Intel Xeon).", "DD-RSH-CAM single point, with a search for lower states, in our DFT code, 2 runs (80 to 81 atoms): 430 to 574 s each on 8 vCPUs (AMD EPYC, Intel Xeon).", "DD-RSH-CAM relaxation, with a search for lower states, in our DFT code, 9 runs (80 to 81 atoms): 232 to 4,917 s each on 8 vCPUs (AMD EPYC, Intel Xeon).", "DD-RSH-CAM band edges of the host in our DFT code (40 atoms): 78 s on 16 vCPUs (AMD EPYC).", "DD-RSH-CAM relaxation of the host's own cell in our DFT code (40 atoms): 244 s on 8 vCPUs (AMD EPYC).", "DD-RSH-CAM band edges of the host in our DFT code (40 atoms): 572 s on 8 vCPUs (Intel Xeon).", "HSE06 relaxation, with a search for lower states, in our DFT code, 3 runs (81 atoms): 20 to 53 s each on one H100.", "DD-RSH-CAM relaxation, with a search for lower states, in our DFT code, 3 runs (81 atoms): 36 to 57 s each on one H100.", "HSE06 single point of a reference in our DFT code (2 atoms): 6 s on 8 vCPUs (AMD EPYC).", "r²SCAN single point, with a search for lower states, in our DFT code, 4 runs (80 to 81 atoms): 59 to 206 s each on 8 vCPUs (AMD EPYC, AMD EPYC 9755, Intel Xeon).", "r²SCAN single point of a reference in our DFT code (2 atoms): 4 s on 8 vCPUs (AMD EPYC)."]}